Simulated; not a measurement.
{"formula": "Tl2UBr2Cl4", "space_group": "C2/m", "property": "orbital make-up of the electronic states", "method": {"name": "r²SCAN+U (U = 1 eV on uranium), with Löwdin's projections of the states", "program": "dft", "known_error": "We haven't tested it with a U on an f shell, and without a U another choice of orbitals often changes a share by 10 to 60% of itself, and typically moves a centre by 0.1 eV, or by 0.3 for an early metal's d and 0.7 for a metal's p."}, "notes": ["The DFT code projects the states on free atoms' orbitals, made orthogonal by Löwdin's method, and our own script averages over energy, so counts and shares are approximate.", "A shell's centre is the mean energy of the middle 80% of its filled states, over all its element's atoms, and its marks are the means around their 10% and 90% points. Its count includes its share of the bonds, so a formally empty shell has one too.", "Energies are from the valence-band top, and states are counted down to −12 eV, or −17 for Tl 6s, Tl 6p, U 6d, Br 4p and Cl 3p. A shell may have gaps between its marks, so its centre is a mean and needn't be a level. Weight in a distant band can pull a mark far out, and the centre too.", "The U lowers the filled states of the shell that it acts on and raises the empty ones, so these figures depend on its size.", "In reality the 5f states of U are much changed by spin–orbit coupling and by correlation, which are left out, so their figures are only a rough guide.", "The shares of the highest filled and the lowest empty state are means over any states that are degenerate with them. Those within 0.3 eV can differ, since a flatter band nearby can outweigh that state.", "The rest of the states lies in shells that aren't named, such as most elements' outer s, or in no orbital, as between the atoms. Most metals' empty p shells aren't projected on, so their neighbours' counts and shares take in part of that weight.", "The d shell of U is wide enough to take in part of the neighbours' states, so its weight in the filled states can be too high.", "These states are calculated without spin–orbit coupling, which would split Br 4p and Tl 6p.", "The remaining notes are on the crystal's structure and ground state.", "The ground state's moments on uranium are the spins alone, without the orbital moments that spin–orbit coupling brings. The real moments on uranium, and their order, may be quite different, or they may vanish.", "In our tests on UO₂, CeO₂ and CeF₃, the gap in r²SCAN+U was about 1 to 3 eV too narrow (against the measured gaps in Chen and Kaltsoyannis, J. Phys. Chem. C 126, 11426, 2022; Lukens et al., Chemical Science, 2023; and Itoh et al., Journal of Luminescence, 2009).", "With spin–orbit coupling a gap in r²SCAN+U is usually too narrow, so it needn't be nearer the real one than the gap without.", "r²SCAN+U can choose the wrong magnetic order, or give one to a crystal that really has none."], "caution": "The crystal's structure or ground state is in some doubt; see the notes after the results.", "structure": {"cell": {"a": 13.371, "b": 7.236, "c": 7.534, "beta": 124.89}, "sites": [["Tl", "4i", 0.2413, 0, 0.769], ["U", "2a", 0, 0, 0], ["Br", "4i", 0.2507, 0, 0.3383], ["Cl", "8j", 0.0455, 0.251, 0.8054]], "relaxed_in": "r²SCAN+U (U = 1 eV on uranium)", "starting_structure": "a calculated one from the Alexandria database"}, "values": {"filled_shells": {"Tl 6s": {"electrons_per_atom": 2.0, "centre_eV": -3.85, "lower_mark_eV": -4.8, "upper_mark_eV": -1.2}, "Tl 6p": {"electrons_per_atom": 0.6, "centre_eV": null, "lower_mark_eV": null, "upper_mark_eV": -1.7}, "U 6d": {"electrons_per_atom": 2.2, "centre_eV": null, "lower_mark_eV": null, "upper_mark_eV": -2.2}, "U 5f": {"electrons_per_atom": 2.8, "centre_eV": -0.79, "lower_mark_eV": -2.4, "upper_mark_eV": -0.1}, "Br 4p": {"electrons_per_atom": 5.3, "centre_eV": -1.74, "lower_mark_eV": -3.0, "upper_mark_eV": -1.1}, "Cl 3p": {"electrons_per_atom": 5.3, "centre_eV": -2.55, "lower_mark_eV": -3.7, "upper_mark_eV": -1.6}}, "shares_within_0.3_eV_of_the_valence_band_top_percent": {"U 5f": 79, "Br 4p": 13, "Cl 3p": 6, "Tl 6p": 1, "Tl 6s": 1, "the rest": 1}, "shares_within_0.3_eV_of_the_conduction_band_bottom_percent": {"U 5f": 93, "Cl 3p": 6, "Tl 6p": 1, "the rest": 1}, "shares_of_the_highest_filled_state_percent": {"U 5f": 70, "Br 4p": 17, "Cl 3p": 10, "Tl 6s": 2, "the rest": 1}, "shares_of_the_lowest_empty_state_percent": {"U 5f": 93, "Cl 3p": 5, "the rest": 1}, "other_spins_edge_below_the_valence_band_top_eV": 0.96, "other_spins_edge_above_the_conduction_band_bottom_eV": 0.95, "top_and_bottom_have_opposite_spins": false}, "ground_state": {"method": "r²SCAN+U", "program": "dft", "energy_above_hull_meV_per_atom": 8, "magnetic_order": "ferromagnetic", "kind_of_order_is_decided_in_this_method": false}, "notes_on_the_results": {"notes": ["Part of Tl 6p lies far down, among the s bands, which pull its lower mark down to −14.4 eV, and can pull its centre too, which comes out at −4.45 eV, so neither is given as a value.", "Part of U 6d lies far down, among the s bands, which pull its lower mark down to −14.8 eV, and can pull its centre too, which comes out at −5.03 eV, so neither is given as a value.", "The remaining notes are on the crystal's structure and ground state.", "The crystal's relaxation moved far from the starting structure.", "The magnetic order is undecided, since the lowest states are too close to rank with confidence. The spins lie 7.2 Å or more apart and hardly couple, so they would be paramagnetic at all but the lowest temperatures.", "The gap depends on the order: in r²SCAN+U and on the same k-points, another state, with opposed spins and no net moment, has a gap that is 0.07 eV wider.", "The electrons with a U may settle in several states, and this is the lowest that a search found in this cell."]}, "run_times": {"this_property": ["r²SCAN+U single point with density of states (9 atoms, 100 k-points, 900-point k-mesh for the density of states, spin-polarised): 37 s on 16 vCPUs (AMD EPYC)."]}}